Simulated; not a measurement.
{"formula": "Ni3Bi2", "space_group": "Ibam", "property": "optical response and colour of a metal", "method": {"name": "r²SCAN", "program": "dft", "known_error": "In our tests on 21 metals, its reflectance near 633 nm missed the measured one by 4 percentage points in the median, but by 19 to 28 in copper, TiN and AuAl₂, and in an earlier test by 38 in VN."}, "notes": ["The spectrum is that of independent particles, without local fields or spin–orbit coupling. The free electrons' damping isn't calculated, but taken as 0.1 eV. The transitions between bands are smeared by 0.1 eV, and their lifetimes, which would smooth peaks and dips, are left out.", "A reflectance is a flat surface's at normal incidence, and the colour is that of its mirror reflection in daylight. They and ε are means over polarisations. The film is free-standing and has that mean ε, and the sunlight is AM1.5G. The sphere is far smaller than the wavelength, and a value for a range is a mean over photon energy. The dip is the lowest clear local minimum from 390 to 750 nm, and its place is only rough.", "Local fields would change ε most for light polarised perpendicular to its layers.", "The lowest plasmon is taken as the first energy at which ε₁ rises through zero with an ε₂ under 2, or under 5 if that zero is sharp. The strongest peak of energy loss can lie far higher. Over 8 eV ε₁ often grazes zero, so the plasmon can be many eV wide, and another zero could have counted. Its energy hasn't been tested against measurement."], "caution": "The crystal's structure or ground state is in some doubt; see the notes after the results.", "values": {"unscreened_plasma_energy_of_free_electrons_eV": 3.06, "least_unscreened_plasma_energy_over_polarisations_eV": 2.05, "polarisation_of_plasmon_and_onset": "along c", "lowest_plasmon_eV": 15.58, "interband_onset_eV": null, "reflectance_percent": {"450 nm": 44, "550 nm": 47, "633 nm": 52, "650 nm": 52}, "permittivity_at_633_nm": {"ε1": -1.4, "ε2": 16}, "dip_in_reflectance": {"wavelength_nm": 410, "reflectance_percent": 41}, "interband_ε2": {"0.5 eV": 63, "0.75 eV": 41, "1 eV": 31, "1.25 eV": 23, "1.5 eV": 20, "2 eV": 16, "3 eV": 11, "5 eV": 7.1}, "plasmonic_quality_−ε1/ε2_at_633_nm": 0.08, "colour_CIELAB": {"L*": 75, "a*": 2, "b*": 4, "C*": 5}, "sunlight_absorbed_by_an_opaque_piece_percent": 46, "daylight_through_a_10_nm_film_percent": 32, "width_of_hyperbolic_range_eV": 0.0, "absorption_of_a_small_sphere_in_water_um2_per_um3": {"400 to 700 nm": 17, "700 to 1350 nm": 6.2}, "mean_interband_ε2_from_800_to_2500_nm": 33}, "structure": {"cell": {"a": 5.933, "b": 14.883, "c": 4.448}, "sites": [["Ni", "4a", 0, 0, 0.25], ["Ni", "8j", 0.1495, 0.4486, 0], ["Bi", "8j", 0.2472, 0.139, 0]], "relaxed_in": "r²SCAN", "starting_structure": "a guess, made by putting other elements into a known structure and scaling its cell"}, "ground_state": {"method": "r²SCAN", "program": "dft", "energy_above_hull_meV_per_atom": 110, "magnetic_order": "none"}, "notes_on_the_results": {"notes": ["The free electrons' plasma energy is 3.06 eV (2.6 along a, 2.0 along b and 4.1 along c). The plasmon is given for light polarised along c, where the crystal conducts best. With the transitions between bands, the lowest plasmon lies at 15.58 eV, where that polarisation's ε₁ rises through zero and ε₂, with the free electrons' part, is 0.78.", "Up to 8 eV, the mean ε₂ of the transitions between bands has a local peak of 13 at 3.6 eV. For light polarised along c, the ε₂ of the transitions between bands is already over 1 at 0.3 eV, the lowest energy that is looked at, so no onset is given. A clear window, in which it stays under 1 just above the plasmon, is looked for only where the plasmon lies under 5 eV.", "At 633 nm, by axis, ε is −0.78 + 19i along a, 3.4 + 12i along b and −6.7 + 18i along c. Depending on the polarisation, it reflects 54% along a, 40% along b and 60% along c, a contrast of 20 points.", "The absorption of a small sphere of it in water has no strong, clear peak between 0.5 and 5 eV, but rises to 78 μm² per μm³ by 5 eV. The sphere's plasmon needs ε₁ near −3.5 and a small ε₂.", "From 0.95 eV to 4.67 eV, ε₁ is negative for one polarisation and positive for another, and that is the widest of several such stretches. But to count as hyperbolic it has to be larger in size than ε₂ in both, and no such range is 0.05 eV wide. Within that stretch it comes nearest at 2.36 eV, where ε is 1.6 + 14i along a, 5.4 + 8.9i along b and −6.8 + 14i along c.", "The remaining notes are on the crystal's structure and ground state.", "The crystal's relaxation moved far from the starting structure."]}, "run_times": {"this_property": ["r²SCAN single point with independent-particle optics (10 atoms, 320 k-points, 160-point k-mesh for the optics, 173 bands, k·p interpolation between the k-points): 2.7 min on 4 vCPUs (Intel Xeon)."]}}